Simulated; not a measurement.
{"formula": "KNaZnP2O7", "space_group": "P2_1/c", "property": "lattice thermal conductivity", "of": {"temperature_K": 600}, "method": {"name": "the phonons' Boltzmann equation with three-phonon, four-phonon and isotope scattering, and wave-like tunnelling between branches, on forces from r²SCAN", "program": "The DFT code, phono3py 4.13 and FourPhonon 1.3, with our own scripts for the force constants", "known_error": "In our tests near 300 K, some in PBEsol, crystals that were too anharmonic for this method or had imaginary modes came out at 0.3 to 4 times the measured value."}, "notes": ["The crystal is taken as perfectly ordered, and any mixing of its elements on one kind of site, as in a solid solution, would usually lower the conductivity, and greatly if their masses differ widely.", "An element's sites are numbered in the order in which the structure lists them.", "Wavevectors q are in the reciprocal axes of the conventional cell.", "The remaining notes are on the crystal's structure and ground state.", "The gap in r²SCAN is typically 20 to 30% too narrow, by our tests."], "caution": "Some of these results are doubtful; see the notes after them.", "structure": {"cell": {"a": 7.431, "b": 7.278, "c": 14.47, "beta": 120.21}, "sites": [["K", "4e", 0.0056, 0.206, 0.1018], ["Na", "4e", 0.486, 0.5247, 0.6125], ["Zn", "4e", 0.4489, 0.0198, 0.6205], ["P", "4e", 0.2254, 0.2137, 0.3993], ["P", "4e", 0.2286, 0.7179, 0.2046], ["O", "4e", 0.0089, 0.7052, 0.2028], ["O", "4e", 0.2122, 0.642, 0.6246], ["O", "4e", 0.2398, 0.0541, 0.4714], ["O", "4e", 0.2636, 0.0986, 0.9487], ["O", "4e", 0.2745, 0.5213, 0.1839], ["O", "4e", 0.3585, 0.1817, 0.3471], ["O", "4e", 0.3815, 0.7366, 0.822]], "relaxed_in": "r²SCAN", "starting_structure": "a calculated one from the Materials Project"}, "values": {"conductivity_W_per_m_K": null}, "ground_state": {"method": "r²SCAN", "program": "dft", "energy_above_hull_meV_per_atom": 0, "magnetic_order": "none"}, "notes_on_the_results": {"notes": ["The conductivity isn't settled, since at 600 K the calculated widths of its phonons are on average 12.4% of their frequencies, and we trust this perturbation theory only up to 8%. Without four-phonon scattering, whose calculated rates are unsure once they are so high, the mean width would be 6.2%. The fitted force constants give no imaginary phonon.", "The solution itself came to 0.79 W/(m K), as a mean over directions. That and the figures below may be far off, and count as no values. In our tests, crystals that were too anharmonic mostly came out at 0.4 to 0.9 times their measured conductivities, but CuI at 4 times. The force constants were fitted to the forces in 70 randomly displaced supercells, with Born charges found by perturbation theory with r²SCAN.", "By direction, the solution came to 0.91 W/(m K) along a, 0.72 along b and 0.66 along c, and its principal values are 0.66, 0.72 and 0.99. The lowest lies 1° from c.", "The heat capacity is 2.58 MJ/(m³ K). In displacements as large as classical thermal motion's, the cubic forces are 21% of the harmonic ones. The strongest bonds set that figure, which says little of a loosely held atom. Over all the modes, most of which carry little heat, the phonons' widths are on average 12.4% of their frequencies, and would be 6.2% without four-phonon scattering. Four-phonon collisions make 36% of the scattering of those that carry the heat.", "Half of the heat is carried by phonons below 44 cm⁻¹, and nine tenths below 916, in a spectrum that reaches 1217 and whose widest gap runs from 733 to 900. Half is carried by free paths of over 2.6 nm, in modes that hold 0.53% of the heat capacity. Half is carried by phonons that are faster than 2.4 km/s, and half by those that live longer than 1.1 ps. These medians follow whichever modes still carry the heat, so more scattering can raise them.", "By frequency, in steps of 100 cm⁻¹ from zero, the shares of the heat are 74, 8, 4, 1, 0, 2, 0, 0, 0 and 8%, with 3% above 1000. By branch, counted from the lowest at each wavevector, the first 6 carry 22, 24, 10, 6, 4 and 1%, and the other 138 together 33%.", "These are the 8 modes with the largest shares of the heat on this mesh of 105 wavevectors, each with its number of equivalent wavevectors, its frequency, speed and lifetime, and their joint share: branch 1 at q = (0, 1/7, 0), ×2, 18 cm⁻¹, 2.8 km/s, 8.8 ps, 4.7%; branch 2 at q = (0, 0, 1/3), ×2, 24 cm⁻¹, 2.6 km/s, 5.9 ps, 4.5%; branch 2 at q = (1/5, 1/7, −1/3), ×4, 32 cm⁻¹, 2.5 km/s, 4.0 ps, 4.3%; branch 3 at q = (0, 1/7, 0), ×2, 30 cm⁻¹, 4.5 km/s, 2.2 ps, 3.0%; branch 1 at q = (0, 0, 1/3), ×2, 19 cm⁻¹, 2.4 km/s, 4.2 ps, 2.7%; branch 2 at q = (0, 1/7, 0), ×2, 20 cm⁻¹, 3.1 km/s, 4.0 ps, 2.6%; branch 3 at q = (1/5, 0, −1/3), ×2, 45 cm⁻¹, 4.5 km/s, 1.2 ps, 2.6%; branch 2 at q = (1/5, 0, −1/3), ×2, 28 cm⁻¹, 2.7 km/s, 3.2 ps, 2.5%. The modes nearest Γ also stand for the longer waves that the mesh misses, so their shares, and those of the lowest frequencies, depend on the mesh. The four-phonon rates are sampled at random, so the lifetime and share of a mode that is scattered mostly that way can be far off.", "It would be 23% higher without four-phonon scattering, the same with one isotope of each element, and the same by relaxation times. Tunnelling between modes gives 72% of it, or 0.57 W/(m K), which is left out of the shares of the heat above. Our own correction for the longest sound waves, which phono3py's mesh samples poorly, gives 5% of the conductivity. In grains of 100 nm, whose walls scatter every phonon, it is 0.78 W/(m K), or 99% as much. That includes 0.57 W/(m K) of tunnelling, which was calculated again with the walls' scattering added to the modes' widths. Of the heat in those grains, tunnelling aside, half is carried below 45 cm⁻¹ and nine tenths below 922, and the lowest three branches carry 53%. With tunnelling, the conductivity within such a grain is 0.90 W/(m K) along a, 0.71 along b and 0.65 along c. Tunnelling isn't calculated again for the mean values without four-phonon scattering and with one isotope of each element, but is held at 0.57 W/(m K).", "By the fitted force constants, the lowest optical mode at Γ is 53 cm⁻¹, moving the atoms mostly along a, with 47% of its kinetic energy on K, 25% on O, 13% on P and 12% on Zn; and the lowest mode of the waves that double the cell, at q = (0, 0, 1/2), is 29 cm⁻¹, moving the atoms mostly along a, with 36% of its kinetic energy on O, 20% on P (10% on P1), 19% on K and 19% on Zn. Under 40 cm⁻¹ the fit can be off by tens of cm⁻¹, and can hide a weak instability. A mode can be low because its atoms are heavy, so these shares needn't show which atom is held most loosely.", "At 600 K its phonons are strongly damped. Heat then also shifts their frequencies, which is left out, and can change the value by a third or more.", "A separate calculation of its harmonic spectrum, by frozen waves, found no imaginary mode at its own wavevectors."]}, "run_times": {"this_property": ["Drawing of randomly displaced supercells: 9 s on 4 vCPUs (AMD EPYC).", "r²SCAN single point, 74 runs: from 8 s (144 atoms, 2 k-points) to 1.7 min (240 atoms, 6 k-points) on 16 vCPUs, summing to 41 min.", "r²SCAN DFPT permittivity and Born charges with their ground state (48 atoms, 18 k-points, further k-points of its own for the field's response): 30 s on 16 vCPUs (AMD EPYC).", "phono3py and FourPhonon, phonon Boltzmann transport with three-phonon scattering and randomly sampled four-phonon processes, after a fit of force constants to given forces (48 atoms, 105 three-phonon q-points): 26 min on 16 vCPUs (AMD EPYC).", "Together these used 18 vCPU-hours."]}}